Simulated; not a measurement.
{"formula": "Mg3PdZn2", "space_group": "Cmmm", "property": "electric field gradients and quadrupole couplings", "method": {"name": "r²SCAN", "program": "dft", "known_error": "In our tests on 74 crystals, 83 quadrupole couplings of various elements lay typically 10% from the measured ones, and within 25% four times in five, though small ones can be far off."}, "caution": "Some of these results are doubtful; see the notes after them.", "values": {"sites": null}, "structure": {"cell": {"a": 4.514, "b": 13.558, "c": 3.266}, "sites": [["Mg", "2a", 0, 0, 0], ["Mg", "4i", 0, 0.3384, 0], ["Pd", "2c", 0.5, 0, 0.5], ["Zn", "4j", 0, 0.1668, 0.5]], "relaxed_in": "r²SCAN", "starting_structure": "a calculated one from the Alexandria database"}, "ground_state": {"method": "r²SCAN", "program": "dft", "energy_above_hull_meV_per_atom": 54, "magnetic_order": "none"}, "notes_on_the_results": {"notes": ["The gradients are for atoms at rest. Vzz is the tensor's principal value of largest size, in 10²¹ V/m², and η its asymmetry. C_Q is the size of eQVzz/h, for ⁶⁷Zn, which has spin 5/2 and Q = +122 mb (Stone, IAEA, INDC(NDS)-0833, 2021). A site's number counts its element's sites in the structure's order. None is given as a value, since a gradient at Zn didn't settle.", "The gradient at Zn didn't settle, since its Vzz of about +0.27 changes by 0.13 on a coarser mesh of k-points.", "Vzz at other sites: Mg1 +0.91 (with η = 0.99, so of unsure sign), Mg2 −0.46, Pd −2.98.", "At another element's site that isn't called unsure, a coarser mesh of k-points may change the gradient by up to a quarter, or by 0.04 × 10²¹ V/m² where it is small."]}, "run_times": {"this_property": ["r²SCAN single point with electric field gradients (6 atoms, 3,888 k-points): 12 s on 16 vCPUs (AMD EPYC).", "r²SCAN single point with electric field gradients (6 atoms, 1,920 k-points): 26 s on 4 vCPUs (AMD EPYC).", "Together these used 4.9 vCPU-minutes."]}}